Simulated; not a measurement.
{"title": "an adsorbed WF₃ taking F from the terrace, and leaving as WF₄, on W(110) with 4 F on the cell's terrace", "sort": "a metal adatom's uptake of a ligand, and its desorption", "process": "chemical etching, by neutral molecules or atoms in a vacuum, with no ions, light or solvent", "equation": "*WF₃ + *F → WF₄(g)", "notation": "A star marks an atom or group that is bound to the metal, and (g) one molecule in the gas. The adatom is written with every ligand that touches it, whether or not that also touches the terrace.", "surface": "W(110), with one W adatom as *WF₃, and 4 further F on the terrace in each cell (3.5 per nm²). A learned potential relaxed 240 arrangements, and DFT 3 of the lowest that have just those ligands on the adatom, a further F near it and a whole terrace. The lowest that kept those ligands and the terrace in DFT began the search for paths. But the energies count from a form that r²SCAN+rVV10 puts about 0.19 eV lower. It came from a later check, which compared the minima that DFT had already met with any new ones that a learned potential proposed and DFT relaxed, with the further F at any distance. Another may be lower still.", "series": [{"series": "A metal's adatom takes a ligand from the terrace and desorbs (the element that it takes: F; the atoms of that element that it already has: 3; its other ligands, which are O atoms: 0; the atoms of that element on the cell's terrace: 4)", "what_changes": "the metal and its face", "here": "W on W(110)"}, {"series": "A metal's adatom takes a ligand from the terrace and desorbs (the metal and its face: W on W(110); the atoms of that element that it already has: 3; its other ligands, which are O atoms: 0; the atoms of that element on the cell's terrace: 4)", "what_changes": "the element that it takes", "here": "F"}, {"series": "A metal's adatom takes a ligand from the terrace and desorbs (the metal and its face: W on W(110); the element that it takes: F; its other ligands, which are O atoms: 0; the atoms of that element on the cell's terrace: 4)", "what_changes": "the atoms of that element that it already has", "here": 3}, {"series": "A metal's adatom takes a ligand from the terrace and desorbs (the metal and its face: W on W(110); the element that it takes: F; the atoms of that element that it already has: 3; the atoms of that element on the cell's terrace: 4)", "what_changes": "its other ligands, which are O atoms", "here": 0}, {"series": "A metal's adatom takes a ligand from the terrace and desorbs (the metal and its face: W on W(110); the element that it takes: F; the atoms of that element that it already has: 3; its other ligands, which are O atoms: 0)", "what_changes": "the atoms of that element on the cell's terrace", "here": 4}], "method": {"slab": "The slab was cut from the bulk crystal, with 4 atomic layers. The lowest 2 are held at the bulk's places. For this record DFT relaxed all but the 32 held atoms of the slab's 72 (W₆₅F₇), in a periodic cell of 10.95 by 10.95 Å at 109° (1.13 nm²) that is 22.5 Å high.", "dft": "Plane-wave PAW DFT, with a cutoff of 570 eV (around which the plane waves fade out), a 3×3 mesh of k-points centred on Γ, Gaussian smearing of 0.2 eV and a dipole correction. Each gas is one molecule in a box, at the same cutoff. Structures were converged on r²SCAN+rVV10's own forces, to 0.03 eV/Å unless a doubt says otherwise, by our optimiser, in which a learned potential only chooses the next point. Each energy is then a single point with a search for lower electronic states, magnetic ones included. The values in rev-vdW-DF2 and RPBE are such single points on r²SCAN+rVV10's structures, and not those methods' own minima or saddles. RPBE has no dispersion term, so can put a state that dispersion binds, as it does a large adsorbed molecule, far too high. The values on a finer k-mesh are single points on the same structures.", "search": "Paths were searched with the potential PET-MAD (PET-MAD-S 1.6, learned from r²SCAN without spin), with D3(BJ) added. From 2 choices of reacting atoms it relaxed 522 poses with the bonds half made, tried to climb from 67 of them to saddles, and drove the bonds from 40 other starts, and found 42 paths, repeats included. The choices were of these sorts: with F pulled along the terrace; with F pulled off the terrace. 3 of the lowest paths were then tried in DFT. The record gives the lowest, preferring those without side reactions. Each saddle has a negative curvature in DFT, and was followed down on both sides. A lower path, or another reaction altogether, may exist. Beside those counts, a second search from 80 new starts, with another learned potential, offered DFT one further path. A further search with the first potential set a terrace's F down all around the group, and pulled it in from 5 places where it came to rest. That gave no path, or none that looked clearly better, for DFT to follow. The path leaves out a move of over 1 Å on the terrace. So a learned potential tried 366 hops, turns and uptakes, in search of a whole route, with any minima that the terrace's symmetry or an exchange of like atoms relates taken as one. DFT sized 3 routes, by a few steps of relaxation at new minima, and across the proposed modes of new saddles.", "zero_point_terms": "They are harmonic, from the vibrations of 9 atoms at and around the reacting bonds, with all the others held.", "warnings": "The optimiser's points go through the program's interface for dynamics, which can warn of a trajectory's energy whenever the search jumps to an unrelated structure. A real change of electronic state at a given structure shows against its single point, and is then listed as a doubt."}, "known_errors": ["This sort of step hasn't been checked against measurements. In a related check of 14 measured bonds of H, O, Cl and I atoms to metals, r²SCAN+rVV10 overbound by a mean 12% (28% in the four with a halogen), where RPBE erred by 5%.", "In 25 such steps whose site and path were searched again, from other seeds and harder, the barrier moved by a mean 0.09 eV (16%). It fell by 0.1 to 0.2 eV in four, and rose by 0.1 to 0.5 eV in six. ", "Energies are electronic ones, extrapolated to no smearing, with no zero-point, thermal or entropy terms and no spin–orbit coupling. They hold for this slab and coverage, and the slab's size wasn't varied for this case.", "The adatom stands for one that a step edge, an ion or earlier etching has supplied, and the cost of making it isn't included. Real metals often etch through a thicker reacted layer, or as dimers and trimers, which weren't calculated."], "doubts": ["Some of these results are doubtful; see the notes after them."], "reacting_bonds": {"mechanism_searched": "The adatom binds one more F, which may also stay bound to the terrace. The path ends at the adsorbed WF₄, if that has a minimum, and the desorption is then given only as an energy.", "bonds_to_form": ["W65–F69"], "bonds_free_to_break_or_stay": ["W57–F69"]}, "outcome": "Two saddles were found on the path. The step's largest rise is from the surface before the step to the products apart. At the path's end the new ligand is on 1 terrace atom.", "values": [{"quantity": "barrier", "definition": "The energy of saddle 2 less that of the surface before the step. It's the path's largest rise from a minimum to a later saddle. The path itself starts 0.19 eV above the latter, and no saddle between those two was converged.", "eV": {"r²SCAN+rVV10": 1.21, "rev-vdW-DF2": 1.1, "RPBE": 1.15, "r²SCAN+rVV10 on a finer k-mesh": 1.23}, "agreement": "The slab's 2 methods with dispersion span 0.11 eV, or 9% of r²SCAN+rVV10's value.", "zero_point_term_to_add_eV": {"r²SCAN+rVV10": -0.02}}, {"quantity": "reverse barrier", "definition": "The energy of saddle 2 less that of the path's end. It's the largest such rise on the way back from the path's end, from a minimum that has the new bond, and before any clearly lower one that lacks it.", "eV": {"r²SCAN+rVV10": 0.76, "rev-vdW-DF2": 0.73, "RPBE": 0.78, "r²SCAN+rVV10 on a finer k-mesh": 0.77}, "agreement": "The slab's 2 methods with dispersion span 0.03 eV, or 4% of r²SCAN+rVV10's value.", "zero_point_term_to_add_eV": {"r²SCAN+rVV10": -0.03}}, {"quantity": "largest rise", "definition": "Each method's own largest rise from one state to a later one, between the reactants and the products, among the states that it calculated. In r²SCAN+rVV10 it's from the surface before the step to the products apart.", "eV": {"r²SCAN+rVV10": 5.44, "rev-vdW-DF2": 4.83, "RPBE": 3.6, "r²SCAN+rVV10 on a finer k-mesh": 5.45}, "agreement": "The slab's 2 methods with dispersion span 0.61 eV, or 11% of r²SCAN+rVV10's value.", "zero_point_term_to_add_eV": {"r²SCAN+rVV10": -0.03}}, {"quantity": "reaction energy", "definition": "The energy of the products apart less that of the surface before the step. It's negative where the step releases energy. The surface after is the lowest of 3 relaxed forms.", "eV": {"r²SCAN+rVV10": 5.44, "rev-vdW-DF2": 4.83, "RPBE": 3.6, "r²SCAN+rVV10 on a finer k-mesh": 5.45}, "agreement": "The slab's 2 methods with dispersion agree on the sign, and span 0.61 eV, or 11% of r²SCAN+rVV10's value. RPBE, without dispersion, has the same sign as r²SCAN+rVV10.", "zero_point_term_to_add_eV": {"r²SCAN+rVV10": -0.03}}, {"quantity": "reaction energy before anything leaves", "definition": "The energy of the path's end less that of the surface before the step. The path's end may not be the adsorbed product's lowest form.", "eV": {"r²SCAN+rVV10": 0.45, "rev-vdW-DF2": 0.38, "RPBE": 0.37, "r²SCAN+rVV10 on a finer k-mesh": 0.46}, "agreement": "The slab's 2 methods with dispersion agree on the sign, and span 0.07 eV, or 16% of r²SCAN+rVV10's value. RPBE, without dispersion, has the same sign as r²SCAN+rVV10.", "zero_point_term_to_add_eV": {"r²SCAN+rVV10": 0.0}}, {"quantity": "desorption energy of what leaves", "definition": "The energy of the products apart less that of the path's end. It includes the surface's relaxation afterwards, and no barrier to it was searched for. The path's end may not be the adsorbed product's lowest form.", "eV": {"r²SCAN+rVV10": 5.0, "rev-vdW-DF2": 4.45, "RPBE": 3.23, "r²SCAN+rVV10 on a finer k-mesh": 4.99}, "agreement": "The slab's 2 methods with dispersion agree on the sign, and span 0.55 eV, or 11% of r²SCAN+rVV10's value. RPBE, without dispersion, has the same sign as r²SCAN+rVV10.", "zero_point_term_to_add_eV": {"r²SCAN+rVV10": -0.03}}], "rate_constants": {"about": "log₁₀ of rates in s⁻¹ over one saddle at one site, by harmonic transition-state theory. Each takes its method's energies, and r²SCAN+rVV10's quantum vibrations of the atoms that the zero-point terms cover, with those under 50 cm⁻¹ raised to that. The spread is that of the methods with dispersion. It isn't the whole error, since tunnelling, other paths, anharmonic motion and the other atoms' entropy are left out. None is given where a barrier is too low for the theory, or from a molecule that the method binds by under 3kT. They haven't been checked against measurements, and aren't rates of growth or etching.", "tables": [{"of": "From the surface before the step over saddle 2. The products lie above this saddle, so the whole step can be far slower.", "rates": [{"celsius": 25, "log10_per_second": {"r²SCAN+rVV10": -7.4, "rev-vdW-DF2": -5.6, "RPBE": -6.4}, "spread_in_decades": 1.8}, {"celsius": 250, "log10_per_second": {"r²SCAN+rVV10": 1.3, "rev-vdW-DF2": 2.4, "RPBE": 1.9}, "spread_in_decades": 1.1}, {"celsius": 600, "log10_per_second": {"r²SCAN+rVV10": 6.0, "rev-vdW-DF2": 6.6, "RPBE": 6.4}, "spread_in_decades": 0.6}]}, {"of": "Backwards from the path's end over saddle 2.", "rates": [{"celsius": 25, "log10_per_second": {"r²SCAN+rVV10": 0.2, "rev-vdW-DF2": 0.8, "RPBE": -0.1}, "spread_in_decades": 0.6}, {"celsius": 250, "log10_per_second": {"r²SCAN+rVV10": 5.7, "rev-vdW-DF2": 6.0, "RPBE": 5.5}, "spread_in_decades": 0.3}, {"celsius": 600, "log10_per_second": {"r²SCAN+rVV10": 8.6, "rev-vdW-DF2": 8.8, "RPBE": 8.5}, "spread_in_decades": 0.2}]}]}, "notes": ["Where two minima follow each other on the path, the saddle between them wasn't located. They can differ in conformation or in bonding.", "In the surface after the step the other adsorbed F atoms are in the lowest arrangement that was relaxed for this record, so the energies to the gas include their rearranging.", "A separate search found no form of the adsorbed product that lies more than 0.05 eV below the path's end in r²SCAN+rVV10."], "states": {"about": "All of these are r²SCAN+rVV10's, unless a key names another method. An atom's number is its place in the cell, and a bonded neighbour is any atom within about 1.3 times the sum of the covalent radii, which at a saddle can be a mere contact. Energies count from the surface before the step, with any arriving gas far away. An imaginary wavenumber is from DFT's curvature along a direction that the optimiser's model gave, so its size is a lower limit. Where a molecule has no bound empty level, its LUMO is a state of its box. A d band's centre is taken from 10 eV below the Fermi level to 5 eV above. The dipole is the whole cell's, and is positive where its positive end is on top.", "in_order": [{"state": "the surface before the step", "is": "a minimum", "energy_eV": 0.0, "lengths_Å": {"W65–F69": 4.2, "W57–F69": 2.1}, "bonded_neighbours_Å": {"W57": "F69 2.10, 10 W at 2.64 to 3.35", "W65": "F66 1.90, F67 2.01, F68 2.01, W54 2.57, W49 2.58, W53 2.88, W50 2.88", "F69": "W57 2.10, W58 2.11"}, "bader_charges_e": {"W57": 0.25, "W65": 1.26, "F69": -0.71}, "work_function_eV": 5.74, "d_band_centres_from_the_fermi_level_eV": {"W57": -0.33, "W65": -0.35}, "dipole_e_Å": -0.41}, {"state": "the path's start", "is": "a minimum", "energy_eV": 0.19, "lengths_Å": {"W65–F69": 4.15, "W57–F69": 2.13}, "other_bonds_since_the_reactants": "W51–F71, W51–F72, W52–F71, W55–F70 and W63–F72 formed, and W61–F72, W63–F71 and W64–F71 parted"}, {"state": "saddle 1", "is": "a saddle", "energy_eV": 0.47, "lengths_Å": {"W65–F69": 4.14, "W57–F69": 2.97}, "angles_deg": {"W57–F69–W65": 92}, "imaginary_wavenumber_per_cm": 79, "bonded_neighbours_Å": {"W57": "10 W at 2.65 to 3.18", "W65": "F66 1.90, F67 2.00, F68 2.01, W49 2.57, W54 2.58, W50 2.86, W53 2.90", "F69": "W58 1.92"}, "bader_charges_e": {"W57": 0.06, "W65": 1.26, "F69": -0.68}, "work_function_eV": 5.76, "dipole_e_Å": -0.42, "other_bonds_since_the_reactants": "W51–F71, W51–F72, W52–F71, W55–F70 and W63–F72 formed, and W61–F72, W63–F71 and W64–F71 parted"}, {"state": "intermediate 1", "is": "a minimum", "energy_eV": 0.45, "lengths_Å": {"W65–F69": 4.06, "W57–F69": 3.32}, "other_bonds_since_the_reactants": "W51–F71, W51–F72, W52–F71, W55–F70 and W63–F72 formed, and W61–F72, W63–F71 and W64–F71 parted"}, {"state": "intermediate 2", "is": "a minimum", "energy_eV": 0.56, "lengths_Å": {"W65–F69": 3.55, "W57–F69": 4.29}, "other_bonds_since_the_reactants": "W51–F71, W51–F72, W52–F71, W54–F69, W55–F70, W59–F69 and W63–F72 formed, and W61–F72, W63–F71 and W64–F71 parted"}, {"state": "saddle 2", "is": "a saddle", "energy_eV": 1.21, "lengths_Å": {"W65–F69": 2.49, "W57–F69": 4.0}, "angles_deg": {"W57–F69–W65": 103}, "imaginary_wavenumber_per_cm": 217, "bonded_neighbours_Å": {"W57": "10 W at 2.66 to 3.12", "W65": "F66 1.87, F67 1.98, F68 2.04, F69 2.49, W49 2.52, W54 2.71, W50 2.89, W53 2.98", "F69": "W54 2.13, W58 2.34, W65 2.49"}, "bader_charges_e": {"W57": 0.02, "W65": 1.39, "F69": -0.73}, "work_function_eV": 5.27, "dipole_e_Å": -0.11, "other_bonds_since_the_reactants": "W51–F71, W51–F72, W52–F71, W54–F69, W55–F70 and W63–F72 formed, and W60–F70, W61–F72, W63–F71 and W64–F71 parted"}, {"state": "the path's end", "is": "a minimum", "energy_eV": 0.45, "lengths_Å": {"W65–F69": 1.99, "W57–F69": 4.92}, "bonded_neighbours_Å": {"W57": "10 W at 2.66 to 3.12", "W65": "F66 1.86, F67 1.98, F68 1.98, F69 1.99, W49 2.53, W54 2.87, W50 2.98, W53 3.06", "F69": "W65 1.99, W54 2.12"}, "bader_charges_e": {"W57": 0.0, "W65": 1.66, "F69": -0.69}, "work_function_eV": 5.06, "dipole_e_Å": 0.02, "other_bonds_since_the_reactants": "W51–F71, W51–F72, W52–F71, W54–F69, W55–F70 and W63–F72 formed, and W58–F69, W60–F70, W61–F72, W63–F71 and W64–F71 parted"}, {"state": "the surface after the step", "is": "a minimum", "bonded_neighbours_Å": {"W57": "10 W at 2.67 to 3.12"}, "bader_charges_e": {"W57": -0.01}, "work_function_eV": 5.04, "dipole_e_Å": 0.03}, {"state": "the leaving gas", "is": "a molecule of WF₄", "lengths_Å": {"W65–F69": 1.82}, "bonded_neighbours_Å": {"W65": "F67 1.82, F68 1.82, F69 1.82, F66 1.82", "F69": "W65 1.82"}, "bader_charges_e": {"W65": 2.45, "F69": -0.61}, "homo_lumo_gap_eV": {"r²SCAN+rVV10": 2.07}}]}, "structures": {"about": "Positions in Å of the reacting groups and the atoms that hold them, with the vacuum along +z. The minima and saddles are r²SCAN+rVV10's. The slab is periodic in its plane, so two bonded atoms may be printed a cell apart.", "the path's start": "W49 3.61 5.12 12.63; W50 2.82 7.72 12.75; W53 6.33 5.15 12.73; W54 5.50 7.77 12.61; W57 9.16 5.15 12.71; W58 8.17 7.75 12.67; W65 4.57 6.45 14.61; F66 4.55 6.40 16.51; F67 6.21 5.32 14.85; F68 2.96 7.62 14.89; F69 8.71 6.51 14.28", "saddle 1": "W49 3.61 5.11 12.63; W50 2.81 7.72 12.75; W53 6.37 5.16 12.74; W54 5.51 7.77 12.61; W57 9.15 5.12 12.64; W58 8.19 7.75 12.77; W65 4.56 6.44 14.61; F66 4.50 6.35 16.51; F67 6.21 5.33 14.86; F68 2.96 7.62 14.88; F69 8.61 7.30 14.59", "saddle 2": "W49 3.65 5.12 12.65; W50 2.83 7.72 12.78; W53 6.41 5.11 12.71; W54 5.47 7.77 12.56; W57 9.12 5.18 12.63; W58 8.20 7.69 12.69; W65 4.53 6.34 14.67; F66 3.61 5.48 16.05; F67 6.20 5.31 14.90; F68 2.98 7.65 14.92; F69 6.58 7.73 14.38", "the path's end": "W49 3.64 5.12 12.61; W50 2.79 7.72 12.74; W53 6.41 5.16 12.75; W54 5.51 7.76 12.63; W57 9.12 5.19 12.63; W58 8.23 7.73 12.60; W65 4.37 6.21 14.77; F66 3.49 5.03 15.90; F67 6.11 5.30 14.99; F68 2.94 7.57 14.98; F69 5.54 7.82 14.75"}, "notes_on_the_results": {"doubts": ["By the path's start, W63–F71 and W64–F71 parted too. The equation doesn't show that, and the energies include it.", "The single point of the leaving gas has a force of 0.16 eV/Å, where the run that made its structure had 0.01."]}, "run_times": ["search for an adatom's site with the learned potential PET-MAD and D3(BJ), 2 runs (72 atoms): 717 to 817 s each on 16 vCPUs (AMD EPYC).", "r²SCAN+rVV10 relaxation, with the learned potential PET-MAD choosing the steps, 12 runs (67 to 72 atoms): 163 to 542 s each on 16 vCPUs (AMD EPYC, AMD EPYC 9755, Intel Xeon).", "r²SCAN+rVV10 single point, with a search for lower electronic states, 18 runs (67 to 72 atoms): 463 to 2,156 s each on 16 vCPUs (AMD EPYC, AMD EPYC 9755, Intel Xeon).", "r²SCAN+rVV10 relaxations of a molecule in the DFT code, from several shapes and spins (5 atoms): 624 s on 8 vCPUs (AMD EPYC).", "starts for a second search with the learned potential PET-MAD and D3(BJ), 2 runs (72 atoms): 222 to 261 s each on 8 vCPUs (AMD EPYC, Intel Xeon).", "searches for saddles and their ends with a learned potential, and not DFT, 9 runs (72 atoms): 36 to 207 s each on one shared H100.", "single points on a second search's paths with the learned potential PET-MAD and D3(BJ), 2 runs (72 atoms): 39 to 42 s each on 4 vCPUs (Intel Xeon).", "search for the step's paths with the learned potential PET-MAD and D3(BJ), 2 runs (72 atoms): 1,348 to 2,052 s each on 16 vCPUs (AMD EPYC, Intel Xeon).", "r²SCAN+rVV10 search for saddles and their ends in the DFT code, with the learned potential PET-MAD choosing the steps (72 atoms): 13,046 s on 16 vCPUs (Intel Xeon).", "relaxations with the learned potential PET-MAD and D3(BJ) (67 atoms): 308 s on 8 vCPUs (AMD EPYC).", "r²SCAN+rVV10 relaxation of a molecule in the DFT code, with the learned potential PET-MAD choosing the steps, 2 runs (5 atoms): 25 to 93 s each on 8 vCPUs (AMD EPYC, Intel Xeon).", "r²SCAN+rVV10 single point of a molecule in the DFT code, with a search for lower electronic states, 3 runs (5 atoms): 223 to 357 s each on 8 vCPUs (AMD EPYC, Intel Xeon).", "rev-vdW-DF2 single point of a molecule in the DFT code, with a search for lower electronic states (5 atoms): 62 s on 8 vCPUs (Intel Xeon).", "RPBE single point of a molecule in the DFT code, with a search for lower electronic states (5 atoms): 50 s on 8 vCPUs (Intel Xeon).", "rev-vdW-DF2 single point, with a search for lower electronic states, 2 runs (72 atoms): 637 to 1,059 s each on 16 vCPUs (AMD EPYC 9755, Intel Xeon).", "RPBE single point, with a search for lower electronic states, 2 runs (72 atoms): 443 to 588 s each on 16 vCPUs (AMD EPYC, AMD EPYC 9755).", "r²SCAN+rVV10 single point, with a search for lower electronic states, 2 runs (72 atoms): 1,183 to 1,512 s each on 32 vCPUs (AMD EPYC 9755).", "rev-vdW-DF2 single points on 4 structures in the DFT code, with a search for lower electronic states (72 atoms): 2,485 s on 16 vCPUs (Intel Xeon).", "RPBE single points on 4 structures in the DFT code, with a search for lower electronic states (72 atoms): 1,193 s on 16 vCPUs (AMD EPYC).", "r²SCAN+rVV10 single points on 4 structures in the DFT code, with a search for lower electronic states (72 atoms): 4,710 s on 32 vCPUs (AMD EPYC 9755).", "r²SCAN+rVV10 force constants by finite differences in the DFT code, 5 runs (67 to 72 atoms): 1,070 to 5,265 s each on 16 vCPUs (AMD EPYC, AMD EPYC 9755, Intel Xeon).", "r²SCAN+rVV10 force constants by finite differences in the DFT code (5 atoms): 255 s on 8 vCPUs (Intel Xeon).", "search for paths from an adatom's other sides with the learned potential PET-MAD and D3(BJ) (72 atoms): 1,625 s on 16 vCPUs (AMD EPYC).", "relaxations with a learned potential, and not DFT (72 atoms): 1 s on one shared H100.", "r²SCAN+rVV10 rough relaxation of a proposed saddle across its mode in the DFT code, with the learned potential PET-MAD choosing the steps, 8 runs (72 atoms): 166 to 394 s each on 16 vCPUs (AMD EPYC 9755).", "r²SCAN+rVV10 rough relaxation of a proposed minimum in the DFT code, with the learned potential PET-MAD choosing the steps, 6 runs (72 atoms): 138 to 389 s each on 16 vCPUs (AMD EPYC 9755)."]}